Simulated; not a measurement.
{"material": "amorphous SiO₂/largely crystalline HfO₂ with an oxide layer of 75% Ge and 25% Sc", "family": "dipole layers between amorphous silica and largely crystalline hafnia", "design": {"dopant": "Ge", "codopant": "Sc", "share": 25}, "added_cations_1e14_per_cm2": {"Ge": 5.44, "Sc": 1.81}, "method": "Learned potentials made this structure. NEP89 quenched the two films, and PET-MAD relaxed them, and then, with every mass set to 25 u, melted the middle of the stack at 5000 K, held it at 3200 K for 4.5 ps, cooled it to 1400 K in 9 ps and then to 100 K, and relaxed it. r²SCAN at 500 eV (PAW, Γ point, dipole correction) then relaxed it for up to 12 steps, towards 0.12 eV/Å. Atoms tagged 0 stayed where the potentials put them, and those tagged 2 moved as one body. The undoped stacks' and crystalline oxides' values were calculated beforehand in the DFT code, with the same PAW files. A threshold shift is the vacuum step of a blank, which is the same stack with a layer of HfO₂, less this stack's.", "check_against_measurements": "This method missed its check: for six elements, differences between mean shifts were 0.32 V off, where 0.25 was allowed and predicting no change gives 0.44. That supports a large change's direction, and not its size. The other quantities are unchecked. No measured shift was compared for Ge. Measured with Sc alone, in other stacks: −0.05 V for a whole film of its oxide, with fixed charge taken out (Adachi et al., ECS Transactions 11(4), 157, 2007).", "limits": "There is no silicon channel, gate metal or fixed charge, and the layer was put at the interface by hand. The potentials have no explicit long-range electrostatics. PET-MAD's energies favour large dipoles more than r²SCAN's do, so it probably exaggerates differences between layers. The slab's free faces can set its gap. The melt's height is fixed by an assumed volume for each oxide, which the added thickness mostly repeats.", "note": "This is one small glass. Its step scatters from glass to glass by 0.6 to 1.2 V, depending on the layer, so only the mean of many is a prediction. A state's shares are as the DFT code divides it among the atoms, and another division would give other shares.", "zero_of_the_shifts": "The blank only adds HfO₂ to HfO₂, which should shift nothing, yet its vacuum step lies 0.26 ± 0.05 V from that of the stack with no layer, for an unknown cause. So the zero of these shifts is unsure by about that much, and those from the blank were mostly more negative than the measured ones. This layer's mean shift is negative from the blank and positive from the stack with no layer, so the calculation doesn't show which way it moves a threshold.", "threshold_shift_of_all_cells_V": {"mean": -0.176, "standard_error": 0.079, "cells": 125, "mean_from_the_stack_with_no_layer": 0.093}, "r2SCAN": {"vacuum_step_hafnia_less_silica_eV": -1.299, "slab_gap_eV": 3.95, "highest_filled_state_shares": {"O": 0.96, "Si": 0.0, "Hf": 0.04, "Sc": 0.0, "Ge": 0.0}, "lowest_empty_state_shares": {"O": 0.55, "Si": 0.03, "Hf": 0.2, "Sc": 0.02, "Ge": 0.2}, "threshold_shift_V": -1.087, "largest_force_left_eV_per_angstrom": 0.072, "dopants": {"Ge": {"effective_coordination_number": 4.38, "oxygen_bond_angstrom": 1.784, "share_of_its_oxygens_on_Si": 0.41, "share_of_its_oxygens_on_Hf": 0.41}, "Sc": {"effective_coordination_number": 4.56, "oxygen_bond_angstrom": 2.079, "share_of_its_oxygens_on_Si": 0.22, "share_of_its_oxygens_on_Hf": 0.56}}, "Si_O_Si_bridges": 42, "oxygens_on_one_Si": 12, "O_O_bonds": 0}, "structure_from_the_learned_potentials": {"cell_angstrom": [10.5, 10.5, 29.0], "elements": "O Si Si Si O O O Si O O O Si Si O Si O Si Si Si O Si O O Si O O O Si Si O O O O O Si O O Si O O Si O O O O Si O O Si O O O O Si O Si O O O Si Si O O Si O O O O O O O O Hf O O Hf O O O O Hf O O Hf Hf O Hf O O O Hf O Hf O O O O O Hf O Hf O O O Hf O O Hf O O Hf Hf O O Hf O O O O Hf Hf O O O O Hf O Hf O O Hf O O O Hf O O O Hf O Hf O O Hf O O O O O O O Sc Ge Ge Ge Sc O O O O Ge O O O Ge Ge O", "tags": "11100011111001000110111001011001110001011000001100101011000001110010000121212211121221122211111221212111221211112122221122111122221211222222112111111111111111111111111", "positions_angstrom": [[4.852, 2.807, 12.125], [5.634, 3.159, 10.749], [6.697, 7.021, 9.11], [1.159, 3.825, 5.988], [6.919, 7.622, 6.004], [6.469, 1.469, 6.226], [9.795, 4.346, 9.949], [8.382, 4.902, 10.638], [9.237, 0.696, 13.193], [7.147, 2.092, 13.007], [4.528, 9.53, 11.148], [8.874, 3.632, 6.314], [10.361, 4.846, 8.489], [8.935, 8.705, 15.639], [3.841, 4.795, 5.792], [1.033, 4.197, 7.575], [7.846, 0.888, 6.903], [7.29, 0.826, 10.001], [3.459, 10.238, 10.185], [4.77, 3.497, 5.393], [1.088, 10.316, 15.261], [8.457, 1.609, 10.779], [2.026, 9.52, 10.294], [8.081, 8.376, 6.888], [1.217, 0.791, 8.225], [8.819, 5.6, 12.048], [1.856, 8.238, 7.406], [3.437, 1.992, 12.108], [0.748, 10.216, 9.584], [8.982, 2.022, 6.607], [10.392, 9.069, 8.858], [0.811, 9.854, 13.707], [5.945, 7.516, 10.439], [7.062, 9.056, 20.143], [2.26, 1.358, 7.122], [3.602, 4.779, 7.391], [3.718, 9.927, 8.616], [8.644, 1.923, 12.342], [2.317, 4.683, 5.2], [7.052, 3.945, 10.92], [2.352, 4.422, 13.572], [7.567, 8.204, 8.447], [1.594, 2.268, 5.974], [10.159, 4.002, 5.362], [4.715, 6.122, 5.47], [6.066, 3.047, 6.276], [3.288, 6.441, 15.744], [7.073, 9.918, 10.776], [0.318, 7.854, 7.881], [0.245, 6.421, 8.655], [10.436, 10.394, 11.056], [8.157, 9.908, 6.347], [2.346, 3.093, 12.568], [4.162, 3.597, 8.334], [5.946, 1.712, 10.06], [5.977, 8.857, 11.323], [7.372, 3.883, 5.752], [3.384, 2.216, 7.935], [7.768, 0.681, 8.488], [3.17, 9.232, 7.239], [5.41, 7.195, 6.48], [4.442, 3.921, 9.89], [7.777, 5.941, 9.574], [10.092, 9.955, 12.607], [5.585, 6.609, 7.995], [2.811, 0.039, 6.346], [3.217, 1.303, 10.624], [9.612, 7.793, 6.761], [8.996, 4.578, 7.636], [4.389, 8.449, 6.548], [5.712, 3.369, 7.848], [6.241, 8.422, 12.876], [4.257, 0.159, 23.372], [4.289, 7.997, 17.654], [5.73, 0.16, 21.987], [3.311, 0.236, 19.699], [2.965, 8.916, 23.744], [8.25, 7.158, 21.792], [7.237, 0.188, 18.018], [9.593, 8.834, 19.987], [0.771, 1.713, 18.252], [8.253, 3.659, 21.793], [7.144, 7.727, 17.925], [4.258, 3.659, 23.374], [6.842, 5.412, 22.278], [1.365, 8.929, 16.164], [7.199, 4.131, 16.096], [5.725, 7.16, 21.984], [0.158, 1.909, 23.795], [0.158, 8.91, 23.797], [5.929, 1.943, 18.418], [9.619, 7.495, 17.836], [8.441, 3.871, 19.716], [7.117, 1.821, 20.147], [2.014, 5.484, 20.217], [3.004, 0.16, 21.786], [5.405, 8.908, 23.8], [4.351, 8.903, 19.985], [9.51, 3.659, 23.375], [3.886, 5.245, 18.554], [1.591, 5.414, 22.272], [1.804, 1.892, 20.078], [8.542, 4.426, 14.612], [9.679, 2.137, 19.396], [1.595, 1.911, 22.271], [0.474, 7.162, 21.982], [9.069, 8.677, 12.816], [6.845, 1.909, 22.28], [8.163, 5.589, 16.948], [9.818, 10.49, 18.101], [5.774, 9.079, 18.536], [8.46, 7.039, 19.616], [5.73, 3.66, 21.987], [9.614, 5.408, 19.621], [1.594, 8.912, 22.27], [0.479, 0.161, 21.981], [0.156, 5.411, 23.797], [5.403, 5.411, 23.8], [1.932, 7.367, 17.964], [2.937, 3.766, 19.625], [9.507, 7.16, 23.374], [8.256, 0.153, 21.794], [7.109, 5.455, 20.153], [5.169, 3.152, 17.025], [9.689, 3.106, 12.452], [8.501, 0.143, 19.712], [3.002, 3.662, 21.79], [9.512, 0.157, 23.373], [8.216, 5.412, 23.748], [8.218, 1.912, 23.749], [0.515, 8.807, 18.49], [2.962, 5.416, 23.743], [3.498, 0.622, 12.986], [5.084, 1.215, 15.054], [6.843, 8.91, 22.277], [2.998, 7.169, 21.788], [0.477, 3.662, 21.982], [2.966, 1.912, 23.743], [4.254, 7.162, 23.372], [5.406, 1.909, 23.8], [3.153, 7.133, 19.555], [4.349, 2.207, 19.686], [8.216, 8.909, 23.75], [3.755, 4.488, 16.557], [2.665, 3.846, 15.062], [2.452, 0.664, 15.457], [4.713, 0.264, 18.167], [1.815, 8.761, 20.12], [7.491, 3.337, 18.021], [5.472, 5.059, 15.427], [3.501, 5.544, 13.222], [8.641, 0.173, 16.363], [7.737, 8.566, 14.005], [2.93, 7.994, 16.481], [8.254, 7.294, 16.569], [4.76, 6.601, 14.314], [1.882, 0.05, 18.292], [7.618, 2.001, 15.777], [7.231, 10.143, 14.741], [7.089, 7.234, 14.986], [9.64, 4.633, 13.294], [0.818, 5.066, 13.538], [3.948, 8.851, 15.004], [0.01, 0.824, 15.929], [6.701, 1.292, 14.468], [3.832, 0.089, 14.599], [2.054, 3.264, 17.851]]}, "structure_after_r2SCAN": {"cell_angstrom": [10.5, 10.5, 29.0], "elements": "O Si Si Si O O O Si O O O Si Si O Si O Si Si Si O Si O O Si O O O Si Si O O O O O Si O O Si O O Si O O O O Si O O Si O O O O Si O Si O O O Si Si O O Si O O O O O O O O Hf O O Hf O O O O Hf O O Hf Hf O Hf O O O Hf O Hf O O O O O Hf O Hf O O O Hf O O Hf O O Hf Hf O O Hf O O O O Hf Hf O O O O Hf O Hf O O Hf O O O Hf O O O Hf O Hf O O Hf O O O O O O O Sc Ge Ge Ge Sc O O O O Ge O O O Ge Ge O", "tags": "11100011111001000110111001011001110001011000001100101011000001110010000121212211121221122211111221212111221211112122221122111122221211222222112111111111111111111111111", "positions_angstrom": [[4.853, 2.874, 12.103], [5.649, 3.226, 10.738], [6.68, 7.048, 9.108], [1.159, 3.825, 5.988], [6.919, 7.622, 6.004], [6.469, 1.469, 6.226], [9.791, 4.366, 9.946], [8.382, 4.961, 10.606], [9.209, 0.813, 13.12], [7.176, 2.294, 12.924], [4.535, 9.638, 11.128], [8.874, 3.632, 6.314], [10.361, 4.846, 8.489], [8.957, 9.012, 15.516], [3.841, 4.795, 5.792], [1.033, 4.197, 7.575], [7.846, 0.888, 6.903], [7.315, 0.904, 9.995], [3.443, 10.314, 10.168], [4.77, 3.497, 5.393], [1.085, 10.568, 15.123], [8.479, 1.735, 10.729], [2.017, 9.586, 10.306], [8.081, 8.376, 6.888], [1.217, 0.791, 8.225], [8.825, 5.709, 11.979], [1.856, 8.238, 7.406], [3.401, 2.135, 12.002], [0.742, 10.245, 9.553], [8.982, 2.022, 6.607], [10.392, 9.069, 8.858], [0.828, 10.034, 13.59], [5.945, 7.593, 10.428], [7.132, 9.419, 19.997], [2.26, 1.358, 7.122], [3.602, 4.779, 7.391], [3.718, 9.927, 8.616], [8.668, 2.073, 12.288], [2.317, 4.683, 5.2], [7.047, 4.03, 10.915], [2.397, 4.631, 13.415], [7.567, 8.204, 8.447], [1.594, 2.268, 5.974], [10.159, 4.002, 5.362], [4.715, 6.122, 5.47], [6.066, 3.047, 6.276], [3.304, 6.703, 15.602], [7.092, 10.006, 10.783], [0.318, 7.854, 7.881], [0.245, 6.421, 8.655], [10.413, 10.52, 10.974], [8.157, 9.908, 6.347], [2.357, 3.306, 12.399], [4.162, 3.597, 8.334], [5.967, 1.782, 10.053], [5.977, 8.951, 11.29], [7.372, 3.883, 5.752], [3.384, 2.216, 7.935], [7.768, 0.681, 8.488], [3.17, 9.232, 7.239], [5.41, 7.195, 6.48], [4.442, 3.963, 9.878], [7.758, 5.961, 9.529], [10.085, 10.089, 12.525], [5.585, 6.609, 7.995], [2.811, 0.039, 6.346], [3.205, 1.401, 10.535], [9.612, 7.793, 6.761], [8.996, 4.578, 7.636], [4.389, 8.449, 6.548], [5.712, 3.369, 7.848], [6.23, 8.527, 12.845], [4.351, 0.525, 23.215], [4.331, 8.332, 17.501], [5.823, 0.526, 21.83], [3.369, 0.556, 19.542], [3.058, 9.283, 23.587], [8.343, 7.524, 21.636], [7.296, 0.509, 17.878], [9.674, 9.186, 19.83], [0.846, 2.068, 18.108], [8.346, 4.025, 21.637], [7.217, 8.057, 17.804], [4.351, 4.026, 23.218], [6.935, 5.778, 22.121], [1.381, 9.211, 16.057], [7.215, 4.429, 15.982], [5.818, 7.527, 21.828], [0.252, 2.275, 23.638], [0.251, 9.277, 23.64], [5.989, 2.264, 18.275], [9.698, 7.806, 17.689], [8.509, 4.219, 19.556], [7.194, 2.175, 19.995], [2.099, 5.833, 20.064], [3.097, 0.527, 21.629], [5.499, 9.274, 23.643], [4.438, 9.227, 19.851], [9.603, 4.025, 23.218], [3.962, 5.569, 18.392], [1.684, 5.78, 22.116], [1.871, 2.247, 19.914], [8.622, 4.647, 14.554], [9.751, 2.508, 19.23], [1.688, 2.278, 22.114], [0.567, 7.529, 21.825], [9.062, 8.816, 12.735], [6.938, 2.276, 22.123], [8.191, 5.87, 16.868], [9.888, 10.848, 17.951], [5.832, 9.403, 18.392], [8.542, 7.374, 19.476], [5.823, 4.027, 21.831], [9.692, 5.751, 19.487], [1.687, 9.278, 22.113], [0.572, 0.527, 21.824], [0.249, 5.777, 23.64], [5.496, 5.777, 23.644], [1.98, 7.671, 17.832], [3.022, 4.112, 19.471], [9.601, 7.526, 23.217], [8.349, 0.52, 21.637], [7.186, 5.814, 19.992], [5.225, 3.46, 16.875], [9.739, 3.228, 12.443], [8.565, 0.48, 19.557], [3.095, 4.028, 21.633], [9.606, 0.524, 23.217], [8.309, 5.778, 23.591], [8.312, 2.278, 23.592], [0.582, 9.148, 18.332], [3.055, 5.782, 23.587], [3.401, 0.769, 12.879], [5.036, 1.488, 14.915], [6.936, 9.276, 22.121], [3.091, 7.536, 21.631], [0.57, 4.028, 21.825], [3.059, 2.279, 23.586], [4.348, 7.528, 23.216], [5.499, 2.276, 23.643], [3.22, 7.473, 19.406], [4.413, 2.544, 19.538], [8.309, 9.276, 23.594], [3.78, 4.765, 16.4], [2.728, 4.064, 14.898], [2.438, 0.932, 15.34], [4.773, 0.587, 18.036], [1.906, 9.127, 19.954], [7.535, 3.647, 17.882], [5.491, 5.335, 15.254], [3.532, 5.762, 13.061], [8.662, 0.462, 16.228], [7.749, 8.797, 13.946], [2.96, 8.257, 16.344], [8.319, 7.571, 16.466], [4.778, 6.847, 14.143], [1.943, 0.4, 18.133], [7.586, 2.255, 15.672], [7.153, 10.364, 14.64], [7.163, 7.459, 14.938], [9.697, 4.794, 13.22], [0.863, 5.274, 13.399], [3.939, 9.101, 14.882], [-0.003, 1.096, 15.719], [6.665, 1.526, 14.379], [3.811, 0.328, 14.496], [2.141, 3.607, 17.68]]}, "run_times": ["melt and quench of 2 cells with the learned potential PET-MAD, 64 runs (167 atoms): 2,068 to 11,118 s each on 4 vCPUs (AMD EPYC, Intel Xeon).", "r²SCAN relaxation, 128 runs (167 atoms): 99 to 1,210 s each on 16 vCPUs (AMD EPYC, Intel Xeon).", "HSE06 single point, 4 runs (167 atoms): 429 to 736 s each on 16 vCPUs (AMD EPYC)."]}